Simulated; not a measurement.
{"formula": "FrY(SeO4)2", "space_group": "P-3", "property": "relaxed structure and formation energy", "method": {"name": "r²SCAN", "program": "dft", "known_error": "On oxides and halides in our tests, it missed measured formation enthalpies by 0.07 eV per atom and volumes by 1% on average."}, "notes": ["A learned potential took the relaxation's first steps, and DFT finished it. No distortion of lower symmetry was looked for, except any that an order of spins or orbitals brings, so the crystal may be unstable against one.", "The values with spin–orbit coupling rest on a further run, with no atom moved. All the others leave it out.", "The hull is built from a list of measured and predicted phases of these elements, in the same method. Most of those were relaxed by a learned potential and then loosely by DFT, which in a few left the potential's cell as it was.", "A label such as O1 counts that element's sites, in the structure's order.", "Our list of phases has no other structure of this formula, so none was compared.", "Nearly all the compounds of Fr from which the hull is built are copies of like elements' compounds, so a missing competing phase is likelier than usual.", "Francium has no stable isotope, so this crystal is radioactive.", "The gap in r²SCAN is typically 20 to 30% too narrow, by our tests."], "values": {"formation_energy_eV_per_atom": -1.693, "energy_above_hull_meV_per_atom": 0, "band_gap_eV": 4.95, "gap_is_direct": false, "least_direct_gap_eV": 4.97, "density_g_per_cm3": 4.18, "volume_Å3_per_atom": 19.77, "magnetic_order": "none", "formation_energy_with_spin_orbit_eV_per_atom": -1.691, "band_gap_with_spin_orbit_eV": 4.92, "least_direct_gap_with_spin_orbit_eV": 4.92, "dimensions_of_bonding": 3, "is_polar": false, "nearest_neighbours_Å": {"Se–O": 1.62, "Y–O": 2.24, "Fr–O": 3.32}, "neighbours": {"Fr": "12 O (6 at 3.32 and 6 at 3.68 Å)", "Y": "6 O at 2.24 Å [YO₆ octahedron]", "Se": "4 O (1 at 1.62 and 3 at 1.65 Å) [SeO₄ tetrahedron]", "O1": "1 Se at 1.62 Å and 3 Fr at 3.32 Å", "O2": "1 Se at 1.65 Å, 1 Y at 2.24 Å and 1 Fr at 3.68 Å"}, "shortest_distances_of_other_pairs_Å": {"Fr–Se": 4.12}, "lowest_mixture_of_other_formulas": [{"formula": "Y2(SeO4)3", "space_group": "Pbcn", "share_of_atoms": 0.708, "formation_energy_eV_per_atom": -1.723, "structure_is_from": "the Materials Project"}, {"formula": "Fr2SeO4", "space_group": "Pnma", "share_of_atoms": 0.292, "formation_energy_eV_per_atom": -1.511, "structure_is_by_analogy": true}], "energy_above_that_mixture_meV_per_atom": -32}, "structure": {"cell": {"a": 5.474, "c": 9.144}, "sites": [["Fr", "1a", 0, 0, 0], ["Y", "1b", 0, 0, 0.5], ["Se", "2d", "1/3", "2/3", 0.2888], ["O", "2d", "1/3", "2/3", 0.1121], ["O", "6g", 0.0837, 0.3599, 0.3516]], "relaxed_in": "r²SCAN", "before_relaxation": {"source": "a guess, made by putting other elements into another crystal's structure, with its cell estimated from like compounds, by learned potentials and a fit to DFT's volumes", "space_group": "P-3", "cell": {"a": 5.475, "c": 9.04}, "sites": [["Fr", "1a", 0, 0, 0], ["Y", "1b", 0, 0, 0.5], ["Se", "2d", "1/3", "2/3", 0.2831], ["O", "2d", "1/3", "2/3", 0.1029], ["O", "6g", 0.0794, 0.3592, 0.3473]]}}, "notes_on_the_results": {"notes": ["Through its 6 O, Y shares corners with 6 Se. Through its 4 O, Se shares corners with 3 Y. That count leaves out Fr.", "The formation energy is relative to bcc Fr (a calculated form, as the solid has never been made), hcp Y (ferromagnetic in r²SCAN, unlike the real metal; the moments lower that metal by about 40 meV per Y atom), trigonal Se and O₂ molecules.", "The relaxed crystal is itself among the listed phases, one built by analogy with a form of CsYSe₂O₈.", "No moments survive from a start with parallel spins.", "The band gap is indirect, from a point near k = (0.11, −0.06, 0.33) to Γ. At their nearest, the two edges' k-points lie 0.26 Å⁻¹ apart. The least direct gap lies at Γ. Here k is in the reciprocal axes of the conventional cell."]}, "run_times": {"relaxation_and_ground_state": ["The learned potential PET-MAD, first guess at the structure, which DFT may not use (12 atoms): 12 s on 4 vCPUs (AMD EPYC).", "r²SCAN single point, 3 runs (12 atoms): from 8 s (36 k-points) to 28 s (48 k-points, spin-polarised) on 4 vCPUs (AMD EPYC), summing to 50 s.", "r²SCAN relaxation (12 atoms, 48 k-points, 8 steps): 56 s on 4 vCPUs (AMD EPYC).", "r²SCAN single point with band energies, 2 runs (12 atoms, 48 k-points): 13 s (bands at 52 k-points) and 13 s (bands at 22 k-points) on 4 vCPUs (AMD EPYC).", "r²SCAN+SOC single point with band energies (12 atoms, 36 k-points, bands at 10 k-points): 20 s on 16 vCPUs (AMD EPYC).", "Together these used 15 vCPU-minutes."]}}